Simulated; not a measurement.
{"film": "HfN", "face": "HfN(100)", "precursor": "Hf(CH3)2Cp2", "co_reactants": ["NH3", "H2"], "abbreviations": {"CpH": "cyclopentadiene, C5H6", "Cp": "cyclopentadienyl, C5H5"}, "about": "A calculated cycle of thermal atomic layer deposition (ALD), in growth on one face of the film itself, so it says nothing of nucleation on another material. Its values are calculated, and use a measurement only where they say so. The precursor and the process may never have been tried, and volatility wasn't calculated. * marks an adsorbed species, (g) a gas and (s) a solid. Formulas show which atoms are joined, and no multiple bonds.", "caveat": "In rev-vdW-DF2's tests of this slab with Cl, CO and an adatom, a finer k-mesh than the energies' moved an energy of adsorption by up to 0.02 eV (1.1%), a wider cell (where the site was the same) by 0.01 eV (0.6%), and more held layers by 0.07 eV (3.0%), where the percentages are of those energies' mean size. Its low work function can bring the program's warning of density in the vacuum, but 7.5 Å more vacuum moved the energies of NH₃, NH₂ and Br by at most 0.001 eV (0.1% of their binding). Vibrations are taken on a rigid slab, so by the reduced mass the stretch of a bond to one of its N, other than H's, can be a quarter or more too low.", "series": ["Thermal ALD on HfN(100) with NH3 and then H2, in which the metal's precursor changes", "Thermal ALD on HfN(100) from Hf(CH3)2Cp2, in which the co-reactant changes", "Thermal ALD from Hf(CH3)2Cp2 and NH3 and then H2, in which the film or its face changes"], "conditions": "Hf(CH3)2Cp2 at 10 Pa for 2 s, then NH3 at 100 Pa for 10 s, then H2 at 100 Pa for 10 s, each followed by 5 s in vacuum.", "method": {"slab": "The slab was cut from the crystal at rev-vdW-DF2's lattice (a = 4.529 Å), and is 6.9 Å thick, with its lowest 50% of atoms held and Hf and N outermost. In rev-vdW-DF2 it had the lowest surface energy of 6 endings with the film's own formula, of 6 low-index faces that aren't polar, each in its smallest cell.", "dft": "Plane-wave PAW DFT in our DFT code. Each adsorbed fragment and each step was calculated alone on a slab about 11 to 14 Å wide. Learned potentials proposed poses and paths, and rev-vdW-DF2 gave the structures and the adsorbates' harmonic vibrations. r²SCAN+rVV10, optB88-vdW and RPBE are single points on those. optB88-vdW is close kin to rev-vdW-DF2, so their agreement shows little. RPBE has no dispersion, and can leave a molecule unbound on those structures, which acts as a false barrier to its landing, so its kinetics means little for bulky precursors.", "network": "The steps were listed by rule: the loss of each ligand, the scissions of small fragments, chosen transfers of H and of ligands, and the ways to volatile products. A step outside that list may be faster. A metal complex or silane that any of our cycles doses is taken only in the pose in which it lands, even where a step makes it on the face. Some have a form that is lower by 0.2 to about 2 eV, so such a step can be far too slow. A larger ligand breaks down only by the one or two routes that a rough search with the learned potential PET-MAD found easiest, and takes H in one order. That choice matters: for one Ru precursor, adding other cycles' carbon fragments cut the growth 7 to 600 times, and the precursor's own deposition thousands of times. On a nitride the metal can also take one NH3, or a fragment of it, which may have fewer H as ligands leave. It keeps that while its other ligands leave in one assumed order. The metal and its N then join a nitride as at a kink, bare or with one adsorbed O, or in the further run with one halogen, and nitrides can grow in every run. No N bridges two adsorbed metal atoms, and the slab's own N can be bonded to, but leaves only by way of the solid. An amine or a hydrazine gives the metal N only by breaking on the face. For crowding, species with only N, H and the metal count as a co-reactant's, whichever reactant brought their N.", "rates": "Harmonic transition-state theory, on the adsorbates' own modes less a saddle's lowest, with those under 50 cm⁻¹ raised to that, and ideal gases with their full entropy. There's no tunnelling, and equivalent paths count once. Diffusion and a molecule's landing in its adsorbed state are assumed to have no barrier. An atom joins or leaves a solid, with no barrier, as a bare adatom. On a flat face a lone one usually lies well above the solid, so the last ligand may leave more easily at a real step or island. A metal atom can also do so with one of the face's O, as at a kink, and in a further run with one halogen. Either can give etching, which may or may not be real. Where DFT's layers of a compound film's own elements, or of Al or Zn, gather into islands, atoms also pass straight between those and the solids, which can speed etching as well as growth, though a step's values are a lone adatom's. Other atoms first have to leave theirs.", "simulation": "Our own mean-field rate equations, with 15 sites a nm² and nothing fitted to measurements, ran from the clean face for up to 100 cycles. Residues can go on building up for thousands, so even a growth that isn't marked as still changing may later fall, or stop. By-products never return, one with a metal, Si or B but no C or H leaves no faster than its vapour pressure in that functional allows (where it isn't also a reactant, and the calculated solids and 100 Pa of O2 can make it up; RPBE's is often many powers of ten above the others', and can give false etching), and the face keeps its structure. In a cycle, residues stay on top and block the face, and a solid that their chemical potentials favour is only noted. The precursor was also run by itself, on the steps that all its cycles on this face share, and once more with its metal's carbides, nitrides, oxides and phosphides free to grow and one atomic layer of the film within reach. Any carbon of its own can also become graphite, with no barrier, in a third such run, and in no other. In those three its own O, and its N except on a nitride, are crowded as its other fragments are. No other solid has a surface of its own, so the model can miss the growth of an oxide that ends a real window. The cycles ended sooner only where they repeated exactly, or were very slow to integrate. Any others are marked as still changing if their deposit varied by over 5% plus 0.005 atoms a nm² in the last 30, unless they swing. A swing's mean can depend on the time steps. The metal and each calculated compound of the film's two elements can grow, with no barrier to nucleation or to mixing, though a bare metal atom reaches a compound only through its pure solid, and one atomic layer of the earlier film can react in each cycle, or in the whole of a reactant's run by itself. Many windows rest on that depth. Bare foreign adatoms that are under 1e-20 a site name no solid, unless the face also holds islands of them, or bare carbon chains.", "crowding": "A fragment's binding weakens as in DFT's layers of it, or of one with the same two or more atoms other than H, and steeply beyond the densest, which a small cell can make too sharp for a large ligand. Any other, and NH3, is raised by the layer's spreading pressure times its van der Waals footprint, and if it's volatile by at most its binding. Any attraction in DFT's layers is left out, unless single atoms gather into islands. A gas with a calculated vapour pressure counts as volatile above 1e-4 Pa, a sharp switch that can itself start or stop the growth. Only this cycle's own layers lend their curves, so another cycle on this face may crowd the same fragment differently. A molecule that may lie on top of the layer takes almost no room, so one that evaporates slowly can pile up past a layer. A metal complex's saddle is raised as its reactants are, and any other by the mean of its two sides. There are no hydrogen bonds between unlike species, so NH3 and H2O are hindered too much. In 5678 of our rev-vdW-DF2 calculations of a fragment or a saddle in a layer of another, made after this rule was chosen, the mean rise was 0.52 eV, and 0.80 eV by this rule, whose mean error was 0.50 eV (77% of the rises' mean size). 40% of those layers were of O, CO, Cl or F, and 75% on pure metals. A full layer can jam, since a step's products need their whole size in it, which can give a false lack of growth. Growth can be very sensitive to those sizes: making one residue 7% smaller cut one cycle's a hundredfold, and giving fragments that differ only in H their own sizes, in place of one, moved some onsets by over 200 K, in several functionals alike. The model also assumes that H crowds only H, that bare metal atoms crowd only each other, that a co-reactant's own O, N, halogen, Si, B, Al or Zn species crowd only each other (but for O beside a halide or oxide precursor), and that all the rest crowd each other. In DFT's layers those groups do crowd each other. The assumption stands in for a real layer's defects and for reactions on top of it, so the groups' amounts can add up to more than a real face holds. One further run has a single group. Where a layer was calculated in two cells, and its lone fragment binds more strongly in the wider one than in the narrower, that gain is left out, as is any smaller repulsion."}, "checks_against_measurements": ["This model missed our pass mark against published processes (70% of each outcome right, and temperatures within 50 K, better than guessing their median and 75% in order). So did an earlier version, whose cases guided its changes. It ran at its own doses, on flat faces, and is fitted to no case, but wasn't built blind to any. Growth counted, self-limited or not, at any temperature that the paper tried, unless one foreign solid stayed favoured. The figures are rev-vdW-DF2's. Its new cases are too few for a pass. Of 6 processes that grew the metal, it grew it in 3, but all of those are just old cases with one more dose. In 6 that grew an oxide or a nitride, it grew no metal, but nothing else either. For 7 precursors, its temperatures of decomposition were a mean 219 K from the published ones (42% of the absolute temperature; +162 K with its sign), or 120 K (23%; +40 K) if their carbon can become graphite, against 85 K for guessing their median. Many of the published ones are only upper bounds, and one is disputed. On the old cases, which are no test of the changes, it grew the metal in 19 of the 24 that did (RPBE in 4, and rev-vdW-DF2 in 2 if every adsorbate crowds every other), and wrongly in 3 of the 11 that didn't. It was off by 78 K (16%; +58 K) in 18 lowest reported temperatures of growth, against 47 K for guessing, and by 267 K (50%; +255 K) in 8 of decomposition, or 126 K (24%; +37 K) with graphite, against 86 K. Temperatures outside 50 to 650 °C count as those ends, and without graphite 9 of the 15 precursors didn't decompose below 650 °C. Most of the processes that grew the metal burn the ligands of Ru, Rh or Ir, and none confirms the model's growth from a chloride, or of a silicide or an aluminide.", "The model also missed our pass mark on published processes for Co, Cu, Ni, Pt, W and four nitrides, with no silicide or aluminide among them. They were listed beforehand, but the model was then changed after runs on closely related cycles, and a few weren't calculated. In rev-vdW-DF2 it grew the metal in 13 of 15 that did (7 if every adsorbate crowds every other, and 4 in RPBE), though two of those were only a Cu precursor's own decomposition. The count stayed at 13 until more of nitrogen's steps were added, which made it 14, but that came after these results had been seen, so the gain is no test. It grew the metal in just 2 of 12 more that had been set aside as poorer tests. It grew a conducting nitride in 2 of 10 that did, and only from 450 °C. Of 28 that gave an oxide, another nitride or nothing, it wrongly grew the conductor in 11 (4 with that crowding), and nothing in 14. With O₂ or O₃ as the only co-reactant, all 12 processes of Co, Cu, Ni and W really gave oxides, but it gave the metal in 7. It was off by a mean 122 K (23% of the absolute temperature; +89 K with its sign) in 11 lowest reported temperatures of growth, most of all on the nitrides, against 79 K for guessing their median. In 11 temperatures of decomposition, many only bounds and none on Cu or Ni, it was off by 264 K (51%; +264 K), or 135 K (26%; +84 K) with graphite, against 66 K. Those figures count as 650 °C the 2 that didn't grow below that, and the 7 that didn't decompose (1 with graphite).", "Against the tabulated enthalpies of 26 whole reactions of 12 precursors (halides, carbonyls and RuO₄), for each molecule of precursor, the mean absolute error was 1.57 eV (47% of the mean size) in rev-vdW-DF2, 1.59 (47%) in r²SCAN+rVV10, 1.94 (57%) in optB88-vdW and 1.76 (52%) in RPBE. Every one was too far uphill in every method, so the methods' spread doesn't show this error. VASP repeated three of them in all but RPBE, and was a further 0.05 to 0.36 eV uphill (2% to 13% of the error). In rev-vdW-DF2, 93 differences between them of over 0.3 eV (5.1 on average) were 15% off, and 95% had the right sign. So rev-vdW-DF2 missed our pass mark (0.5 eV and 15%). For 3 that burn two precursors' ligands, the mean absolute error was 5.53 eV (8.9% of the mean size) in rev-vdW-DF2, 4.46 (7.1%) in r²SCAN+rVV10, 5.67 (9.1%) in optB88-vdW and 4.88 (7.8%) in RPBE. So rev-vdW-DF2 missed our pass mark (the same).", "Against 15 barriers of small molecules on Ru, Rh, Ir and NiAl, derived from measurements (three are those of functionals that match molecular beams, one of them RPBE), the mean absolute error was 0.41 eV (46% of the mean size) in rev-vdW-DF2, 0.50 (55%) in r²SCAN+rVV10, 0.35 (39%) in optB88-vdW and 0.16 (18%) in RPBE. On average rev-vdW-DF2 put the 7 from the gas 0.56 eV (77%) too low, the 5 splittings on the surface 0.29 eV (31%) too low and the 3 recombinations 0.28 eV (22%) too high. In rev-vdW-DF2, 29 differences between them of over 0.2 eV (0.87 on average) were 58% off, and 86% had the right sign. So rev-vdW-DF2 missed our pass mark (0.2 eV and 25%, with differences under 50% off and 85% right in sign). RPBE met it. Trends between faces are barely tested. No measured case had a halogen, a precursor or a large ligand, or was on Mo or a silicide.", "Against 9 binding energies of H, O and small molecules on Ru, Rh and Ir, derived from measurements, the mean absolute error was 0.33 eV (29% of the mean size) in rev-vdW-DF2, 0.49 (43%) in r²SCAN+rVV10, 0.33 (29%) in optB88-vdW and 0.29 (25%) in RPBE. In rev-vdW-DF2, all of them were too strong. RPBE's error is mostly that of NH₃ and two alkanes, which it binds too weakly or not at all. In rev-vdW-DF2, 7 differences between them of over 0.2 eV (0.61 on average) were 25% off, and 100% had the right sign. So rev-vdW-DF2 missed our pass mark (0.2 eV and 25%, with differences under 50% off and 85% right in sign). Trends between faces are barely tested. No measured case had a halogen, a precursor or a large ligand, or was on Mo or a compound."], "this_network": {"fragments": 73, "steps": {"with a saddle": 121, "with no saddle on their lowest proposed path": 2, "with an estimated top": 8}, "layers": 14}, "how_steps_are_given": "Each functional's list is the reaction energy and the barrier (electronic, in eV), and log10 of the rate constant per second at 200, 300 and 400 °C. All are for the bare face, and count from reactants that lie apart, so crowding changes them. A rate is the constant times each reactant's coverage, and a landing's is for one site at its dose's pressure. The bonds and the prefactor are rev-vdW-DF2's, and the prefactor goes with the electronic barrier at 300 °C. The lists of fastest steps rank only scissions, chosen transfers and desorption, and not additions or most other reverse steps, which may be faster.", "cycle": {"simulation": "rev-vdW-DF2's at 525 °C", "outcome": "self-limited growth, with solid C favoured; a dose converts or removes nearly all of the main solid within reach, so the amounts may depend on that assumed depth", "its last cycle's balance for each Hf atom, to two figures, without traces but with side reactions, which an endless supply of gas can make huge": "Hf(CH3)2Cp2(g) + 15000 NH3(g) → 0.14 Hf3N4(s) + 0.58 HfN(s) + 1.8 CpH(g) + 0.36 C2H4(g) + 0.69 C2H2(g) + 0.12 HCN(g) + 22000 H2(g) + 7300 N2(g) + 0.39 CH3(g) + 0.48 CH4(g)", "route": "One closed route along that cycle's net flows, for one unit of HfN. Others run beside it, so its net reaction needn't be the balance. On balance this route takes up no H2.", "net": {"reaction": "Hf(CH3)2Cp2(g) + NH3(g) → HfN(s) + 2 CpH(g) + C2H2(g) + 5/2 H2(g)", "electronic energy, and free energy at 200, 300 and 400 °C with each gas at 1 bar, in eV": {"rev-vdW-DF2": [2.7, -0.1, -0.55, -1.01], "r²SCAN+rVV10": [3.29, 0.49, 0.03, -0.42], "optB88-vdW": [2.65, -0.15, -0.61, -1.06], "RPBE": [2.75, -0.05, -0.51, -0.96]}, "agreement": "The functionals disagree on the sign at 300 °C, where they differ by up to 0.64 eV, or 151% of its mean size."}, "doses": [{"dose": "Hf(CH3)2Cp2", "sum": "1/4 Hf3N4(s) + Hf(CH3)2Cp2(g) → HfN(s) + 3/4 Hf(cyclo[CCHCHCHCH])(CH3)2(Cp)* + 1/2 cyclo[CCHCHCHCH]* + 1/4 C2H2(g) + 9/8 H2(g)", "steps": [{"step": "Hf(CH3)2Cp2(g) → Hf(CH3)2Cp2*", "rev-vdW-DF2": [-1.07, 0.0, 3.6, 3.6, 3.6], "r²SCAN+rVV10": [-1.33, 0.0, 3.6, 3.6, 3.6], "optB88-vdW": [-1.24, 0.0, 3.6, 3.6, 3.6], "RPBE": [0.2, 0.2, -3.5, -2.9, -2.5]}, {"step": "Hf(CH3)2Cp2* → Hf(cyclo[CCHCHCHCH])(CH3)2(Cp)* + H*", "rev-vdW-DF2": [-1.73, 0.67, 5.8, 6.7, 7.4], "r²SCAN+rVV10": [-2.3, 0.46, 8.0, 8.6, 9.0], "optB88-vdW": [-1.91, 0.63, 6.2, 7.1, 7.7], "RPBE": [-0.59, 0.96, 2.7, 4.1, 5.2], "bonds_at_the_saddle": "C–H 1.32 Å", "log10_prefactor": 12.6}, {"step": "Hf(cyclo[CCHCHCHCH])(CH3)2(Cp)* → Hf(CH3)2(Cp)* + cyclo[CCHCHCHCH]*", "times": "1/4", "rev-vdW-DF2": [0.36, 2.39, -12.5, -8.1, -5.0], "r²SCAN+rVV10": [0.31, 2.56, -14.3, -9.5, -6.2], "optB88-vdW": [0.35, 2.37, -12.3, -7.9, -4.8], "RPBE": [0.12, 1.93, -7.6, -4.0, -1.5], "bonds_at_the_saddle": "Hf–C 2.46 Å", "log10_prefactor": 13.0}, {"step": "Hf(CH3)2(Cp)* → Hf(CH3)(Cp)* + CH3*", "times": "1/4", "rev-vdW-DF2": [0.25, 0.74, 5.0, 6.3, 7.2], "r²SCAN+rVV10": [0.11, 0.67, 5.6, 6.8, 7.7], "optB88-vdW": [0.16, 0.66, 5.8, 7.0, 7.8], "RPBE": [-0.03, 0.72, 5.1, 6.4, 7.3], "bonds_at_the_saddle": "Hf–C 3.45 Å", "log10_prefactor": 12.8}, {"step": "Hf(CH3)(Cp)* → Hf(Cp)* + CH3*", "times": "1/4", "rev-vdW-DF2": [0.84, 1.29, -1.1, 1.3, 3.0], "r²SCAN+rVV10": [0.7, 1.21, -0.3, 2.0, 3.6], "optB88-vdW": [0.73, 1.21, -0.3, 2.0, 3.6], "RPBE": [0.21, 0.94, 2.6, 4.4, 5.7], "bonds_at_the_saddle": "Hf–C 3.87 Å", "log10_prefactor": 12.7}, {"step": "Hf(Cp)* → Hf(cyclo[CCHCHCHCH])* + H*", "times": "1/4", "rev-vdW-DF2": [-0.05, 1.2, 1.4, 3.3, 4.7], "r²SCAN+rVV10": [-0.31, 1.16, 1.8, 3.6, 4.9], "optB88-vdW": [-0.17, 1.21, 1.3, 3.2, 4.6], "RPBE": [0.17, 1.58, -2.7, -0.1, 1.8], "bonds_at_the_saddle": "C–H 1.62 Å", "log10_prefactor": 13.8}, {"step": "Hf(cyclo[CCHCHCHCH])* → Hf* + cyclo[CCHCHCHCH]*", "times": "1/4", "note": "Its top is the highest of several saddles.", "rev-vdW-DF2": [1.5, 1.96, -7.5, -4.0, -1.5], "r²SCAN+rVV10": [1.47, 1.97, -7.6, -4.1, -1.6], "optB88-vdW": [1.38, 1.86, -6.5, -3.1, -0.8], "RPBE": [1.81, 2.41, -12.3, -7.9, -4.8], "bonds_at_the_saddle": "Hf–C 4.13 Å", "log10_prefactor": 13.2}, {"step": "CH3* → CH2* + H*", "times": "1/2", "rev-vdW-DF2": [0.74, 1.55, -3.0, -0.3, 1.5], "r²SCAN+rVV10": [0.5, 1.54, -2.9, -0.3, 1.6], "optB88-vdW": [0.63, 1.49, -2.4, 0.1, 1.9], "RPBE": [0.82, 1.69, -4.5, -1.6, 0.5], "bonds_at_the_saddle": "C–H 1.92 Å", "log10_prefactor": 13.3}, {"step": "CH2* → CH* + H*", "times": "1/4", "rev-vdW-DF2": [0.66, 1.59, -3.2, -0.4, 1.5], "r²SCAN+rVV10": [0.66, 1.83, -5.8, -2.6, -0.3], "optB88-vdW": [0.7, 1.73, -4.7, -1.6, 0.5], "RPBE": [0.8, 1.83, -5.8, -2.5, -0.2], "bonds_at_the_saddle": "C–H 1.71 Å", "log10_prefactor": 13.5}, {"step": "CH* → C* + H*", "times": "1/4", "rev-vdW-DF2": [0.18, 1.24, 1.9, 3.9, 5.4], "r²SCAN+rVV10": [-0.04, 1.26, 1.7, 3.8, 5.3], "optB88-vdW": [0.05, 1.2, 2.3, 4.3, 5.7], "RPBE": [0.05, 1.25, 1.8, 3.9, 5.4], "bonds_at_the_saddle": "C–H 1.86 Å", "log10_prefactor": 14.9}, {"step": "CH2* + C* → CH2C*", "times": "1/4", "rev-vdW-DF2": [-0.68, 0.89, 3.3, 4.9, 6.1], "r²SCAN+rVV10": [-0.47, 1.08, 1.3, 3.3, 4.7], "optB88-vdW": [-0.65, 0.93, 2.8, 4.6, 5.8], "RPBE": [-0.71, 0.93, 2.9, 4.6, 5.8], "bonds_at_the_saddle": "C–C 2.41 Å", "log10_prefactor": 12.8}, {"step": "CH2C* → CHC* + H*", "times": "1/4", "rev-vdW-DF2": [-0.29, 0.34, 10.4, 11.0, 11.3], "r²SCAN+rVV10": [-0.43, 0.34, 10.5, 11.0, 11.3], "optB88-vdW": [-0.42, 0.29, 11.0, 11.5, 11.7], "RPBE": [-0.42, 0.29, 11.1, 11.5, 11.8], "bonds_at_the_saddle": "C–H 1.73 Å", "log10_prefactor": 14.0}, {"step": "CHC* + H* → C2H2*", "times": "1/4", "rev-vdW-DF2": [-0.04, 0.88, 3.6, 5.2, 6.3], "r²SCAN+rVV10": [0.08, 1.04, 2.0, 3.9, 5.2], "optB88-vdW": [0.02, 0.99, 2.5, 4.3, 5.5], "RPBE": [-0.09, 1.02, 2.1, 4.0, 5.3], "bonds_at_the_saddle": "C–H 1.63 Å", "log10_prefactor": 13.0}, {"step": "C2H2* → C2H2(g)", "times": "1/4", "rev-vdW-DF2": [1.79, 1.79, -2.4, 0.9, 3.1], "r²SCAN+rVV10": [2.25, 2.25, -7.3, -3.2, -0.3], "optB88-vdW": [1.96, 1.96, -4.2, -0.6, 1.9], "RPBE": [1.44, 1.44, 1.3, 3.9, 5.7], "log10_prefactor": 16.6}, {"step": "2 H* → H2*", "times": "9/8", "rev-vdW-DF2": [0.57, 1.15, 0.9, 3.0, 4.5], "r²SCAN+rVV10": [0.92, 1.37, -1.5, 1.1, 2.9], "optB88-vdW": [0.73, 1.28, -0.5, 1.8, 3.5], "RPBE": [0.76, 1.35, -1.2, 1.3, 3.0], "bonds_at_the_saddle": "H–H 1.17 Å", "log10_prefactor": 13.1}, {"step": "H2* → H2(g)", "times": "9/8", "rev-vdW-DF2": [0.15, 0.15, 12.4, 12.5, 12.6], "r²SCAN+rVV10": [0.22, 0.22, 11.7, 11.9, 12.1], "optB88-vdW": [0.16, 0.16, 12.3, 12.5, 12.5], "RPBE": [-0.05, 0.0, 13.0, 13.1, 13.1], "log10_prefactor": 13.9}, {"step": "Hf* → Hf(s)", "times": "1/4", "reaction_energy_eV": {"rev-vdW-DF2": -2.29, "r²SCAN+rVV10": -2.27, "optB88-vdW": -2.17, "RPBE": -2.42}}, {"step": "Hf3N4(s) → 3 HfN(s) + N*", "times": "1/3", "reaction_energy_eV": {"rev-vdW-DF2": 1.29, "r²SCAN+rVV10": 1.35, "optB88-vdW": 1.24, "RPBE": 0.97}}, {"step": "3/4 Hf(s) + N* → 1/4 Hf3N4(s)", "times": "1/3", "reaction_energy_eV": {"rev-vdW-DF2": -3.38, "r²SCAN+rVV10": -3.3, "optB88-vdW": -3.26, "RPBE": -2.89}}]}, {"dose": "NH3", "sum": "3/4 Hf(cyclo[CCHCHCHCH])(CH3)2(Cp)* + 1/2 cyclo[CCHCHCHCH]* + NH3(g) → 1/4 Hf3N4(s) + 2 CpH(g) + 3/4 C2H2(g) + 11/8 H2(g)", "steps": [{"step": "Hf(cyclo[CCHCHCHCH])(CH3)2(Cp)* → Hf(CH3)2(Cp)* + cyclo[CCHCHCHCH]*", "times": "3/4", "values": "as above"}, {"step": "Hf(CH3)2(Cp)* → Hf(CH3)(Cp)* + CH3*", "times": "3/4", "values": "as above"}, {"step": "Hf(CH3)(Cp)* → Hf(Cp)* + CH3*", "times": "3/4", "values": "as above"}, {"step": "NH3(g) → NH3*", "rev-vdW-DF2": [-1.07, 0.0, 5.3, 5.2, 5.2], "r²SCAN+rVV10": [-1.17, 0.0, 5.3, 5.2, 5.2], "optB88-vdW": [-1.11, 0.0, 5.3, 5.2, 5.2], "RPBE": [-0.59, 0.0, 5.3, 5.2, 5.2]}, {"step": "CH3* → CH2* + H*", "times": "3/2", "values": "as above"}, {"step": "CH2* → CH* + H*", "times": "3/4", "values": "as above"}, {"step": "NH3* → NH2* + H*", "rev-vdW-DF2": [-0.43, 1.02, 2.7, 4.3, 5.4], "r²SCAN+rVV10": [-0.74, 0.99, 3.0, 4.5, 5.6], "optB88-vdW": [-0.59, 1.06, 2.3, 4.0, 5.2], "RPBE": [-0.46, 1.06, 2.2, 3.9, 5.1], "bonds_at_the_saddle": "N–H 1.46 Å", "log10_prefactor": 13.3}, {"step": "CH* → C* + H*", "times": "3/4", "values": "as above"}, {"step": "CH2* + C* → CH2C*", "times": "3/4", "values": "as above"}, {"step": "CH2C* → CHC* + H*", "times": "3/4", "values": "as above"}, {"step": "Hf(Cp)* + NH2* → Hf(NH2)(Cp)*", "times": "3/4", "rev-vdW-DF2": [-1.24, 0.22, 10.6, 11.0, 11.2], "r²SCAN+rVV10": [-1.13, 0.4, 8.8, 9.5, 9.9], "optB88-vdW": [-1.18, 0.26, 10.3, 10.7, 11.0], "RPBE": [-0.83, 0.6, 6.6, 7.7, 8.4], "bonds_at_the_saddle": "Hf–N 3.29 Å", "log10_prefactor": 12.9}, {"step": "Hf(NH2)(Cp)* → HfCp(NH)* + H*", "times": "3/4", "rev-vdW-DF2": [-0.2, 0.72, 6.6, 7.7, 8.5], "r²SCAN+rVV10": [-0.42, 0.76, 6.2, 7.4, 8.2], "optB88-vdW": [-0.35, 0.75, 6.4, 7.5, 8.3], "RPBE": [-0.35, 0.76, 6.3, 7.5, 8.3], "bonds_at_the_saddle": "N–H 1.40 Å", "log10_prefactor": 14.1}, {"step": "HfCp(NH)* → HfCpN* + H*", "times": "3/4", "rev-vdW-DF2": [0.54, 1.02, 2.8, 4.5, 5.7], "r²SCAN+rVV10": [0.34, 1.03, 2.7, 4.4, 5.6], "optB88-vdW": [0.4, 1.04, 2.5, 4.3, 5.5], "RPBE": [0.43, 1.07, 2.3, 4.1, 5.3], "bonds_at_the_saddle": "N–H 1.46 Å", "log10_prefactor": 13.5}, {"step": "HfCpN* → HfN* + (Cp)*", "times": "3/4", "note": "Its top is the highest of several saddles.", "rev-vdW-DF2": [0.52, 0.86, 3.8, 5.3, 6.4], "r²SCAN+rVV10": [0.59, 0.92, 3.3, 4.9, 6.0], "optB88-vdW": [0.46, 0.82, 4.3, 5.8, 6.8], "RPBE": [0.77, 1.25, -0.3, 1.9, 3.5], "bonds_at_the_saddle": "Hf–C 2.98 Å", "log10_prefactor": 12.9}, {"step": "HfN* → HfN(s), as at a kink, with no saddle by assumption", "times": "3/4", "reaction_energy_eV": {"rev-vdW-DF2": -3.27, "r²SCAN+rVV10": -3.31, "optB88-vdW": -3.12, "RPBE": -2.89}}, {"step": "cyclo[CCHCHCHCH]* + H* → (Cp)*", "times": "5/4", "rev-vdW-DF2": [-0.37, 1.23, -0.8, 1.6, 3.2], "r²SCAN+rVV10": [-0.07, 1.41, -2.7, 0.0, 1.9], "optB88-vdW": [-0.23, 1.33, -1.8, 0.7, 2.5], "RPBE": [-0.3, 1.27, -1.2, 1.2, 2.9], "bonds_at_the_saddle": "C–H 1.68 Å", "log10_prefactor": 12.4}, {"step": "(Cp)* + H* → CpH*", "times": "2", "rev-vdW-DF2": [0.61, 1.42, -2.8, -0.2, 1.7], "r²SCAN+rVV10": [0.62, 1.52, -3.9, -1.1, 0.9], "optB88-vdW": [0.63, 1.44, -3.0, -0.4, 1.5], "RPBE": [0.65, 1.5, -3.7, -0.9, 1.0], "bonds_at_the_saddle": "C–H 1.68 Å", "log10_prefactor": 12.3}, {"step": "CpH* → CpH(g)", "times": "2", "rev-vdW-DF2": [1.72, 1.72, -0.3, 2.8, 5.0], "r²SCAN+rVV10": [2.26, 2.26, -6.1, -1.9, 1.0], "optB88-vdW": [1.93, 1.93, -2.5, 1.0, 3.5], "RPBE": [0.63, 0.63, 11.4, 12.5, 13.1], "log10_prefactor": 18.0}, {"step": "CHC* + H* → C2H2*", "times": "3/4", "values": "as above"}, {"step": "C2H2* → C2H2(g)", "times": "3/4", "values": "as above"}, {"step": "NH2* → NH* + H*", "times": "1/2", "rev-vdW-DF2": [0.66, 1.87, -4.5, -1.3, 0.9], "r²SCAN+rVV10": [0.42, 1.88, -4.6, -1.5, 0.8], "optB88-vdW": [0.47, 1.81, -3.8, -0.8, 1.4], "RPBE": [0.33, 1.72, -2.9, 0.0, 2.0], "bonds_at_the_saddle": "N–H 1.61 Å", "log10_prefactor": 15.1}, {"step": "2 NH* → NH2* + N*", "times": "1/4", "rev-vdW-DF2": [0.31, 0.72, 5.0, 6.1, 6.9], "r²SCAN+rVV10": [0.36, 0.76, 4.6, 5.8, 6.7], "optB88-vdW": [0.39, 0.82, 3.9, 5.3, 6.2], "RPBE": [0.72, 1.11, 0.9, 2.7, 4.0], "bonds_at_the_saddle": "N–H 1.33 Å, N–H 1.31 Å", "log10_prefactor": 12.5}, {"step": "3 HfN(s) + N* → Hf3N4(s)", "times": "1/4", "reaction_energy_eV": {"rev-vdW-DF2": -1.29, "r²SCAN+rVV10": -1.35, "optB88-vdW": -1.24, "RPBE": -0.97}}, {"step": "2 H* → H2*", "times": "11/8", "values": "as above"}, {"step": "H2* → H2(g)", "times": "11/8", "values": "as above"}]}]}, "competing_reactions": {"fastest_steps_of_each_reactant_and_ligand": {"Hf(CH3)2Cp2*": [{"step": "Hf(CH3)2Cp2* → Hf(CH3)2Cp2(g)", "rev-vdW-DF2": [1.07, 1.07, 6.6, 8.5, 9.7], "r²SCAN+rVV10": [1.33, 1.33, 3.9, 6.2, 7.8], "optB88-vdW": [1.24, 1.24, 4.8, 7.0, 8.5], "RPBE": [-0.2, 0.0, 13.0, 13.1, 13.1], "log10_prefactor": 17.9}, {"step": "Hf(CH3)2Cp2* → Hf(cyclo[CCHCHCHCH])(CH3)2(Cp)* + H*", "values": "as above"}, {"step": "Hf(CH3)2Cp2* → Hf(CH3)Cp2* + CH3*", "rev-vdW-DF2": [0.74, 4.5, 5.8, 6.7], "r²SCAN+rVV10": [-1.09, 0.6, 6.0, 7.0, 7.7], "optB88-vdW": [-0.81, 0.66, 5.3, 6.4, 7.2], "RPBE": [0.09, 1.13, 0.3, 2.3, 3.7], "bonds_at_the_saddle": "Hf–C 3.04 Å", "log10_prefactor": 12.3}], "NH3*": [{"step": "NH3* + NH* → 2 NH2*", "rev-vdW-DF2": [-1.08, 0.0, 13.0, 13.1, 13.1], "r²SCAN+rVV10": [-1.15, 0.0, 13.0, 13.1, 13.1], "optB88-vdW": [-1.06, 0.0, 13.0, 13.1, 13.1], "RPBE": [-0.8, 0.0, 13.0, 13.1, 13.1], "bonds_at_the_saddle": "N–H 1.41 Å, N–H 1.25 Å", "log10_prefactor": 13.1}, {"step": "NH3* + N* → NH2* + NH*", "rev-vdW-DF2": [-1.4, 0.0, 13.0, 13.1, 13.1], "r²SCAN+rVV10": [-1.51, 0.0, 13.0, 13.1, 13.1], "optB88-vdW": [-1.45, 0.0, 13.0, 13.1, 13.1], "RPBE": [-1.52, 0.0, 13.0, 13.1, 13.1], "bonds_at_the_saddle": "N–H 1.44 Å, N–H 1.26 Å", "log10_prefactor": 13.1}, {"step": "NH3* → NH3(g)", "rev-vdW-DF2": [1.07, 1.07, 4.5, 6.3, 7.5], "r²SCAN+rVV10": [1.17, 1.17, 3.4, 5.4, 6.7], "optB88-vdW": [1.11, 1.11, 4.1, 5.9, 7.2], "RPBE": [0.59, 0.59, 9.6, 10.5, 11.1], "log10_prefactor": 15.7}, {"step": "NH3* → NH2* + H*", "values": "as above"}], "H2*": [{"step": "H2* → H2(g)", "values": "as above"}, {"step": "H2* → 2 H*", "rev-vdW-DF2": [-0.57, 0.58, 6.6, 7.4, 8.0], "r²SCAN+rVV10": [-0.92, 0.45, 7.9, 8.6, 9.0], "optB88-vdW": [-0.73, 0.55, 6.9, 7.7, 8.2], "RPBE": [-0.76, 0.58, 6.5, 7.4, 8.0], "bonds_at_the_saddle": "H–H 1.17 Å", "log10_prefactor": 12.5}], "CH3*": [{"step": "CH3* → CH2* + H*", "values": "as above"}, {"step": "CH3* → CH3(g)", "rev-vdW-DF2": [2.48, 2.48, -10.1, -5.7, -2.7], "r²SCAN+rVV10": [2.57, 2.57, -11.0, -6.5, -3.3], "optB88-vdW": [2.55, 2.55, -10.9, -6.4, -3.2], "RPBE": [2.18, 2.18, -6.9, -3.1, -0.4], "log10_prefactor": 16.1}], "(Cp)*": [{"step": "(Cp)* → cyclo[CCHCHCHCH]* + H*", "rev-vdW-DF2": [0.37, 1.6, -3.6, -0.8, 1.1], "r²SCAN+rVV10": [0.07, 1.48, -2.3, 0.2, 2.0], "optB88-vdW": [0.23, 1.56, -3.1, -0.5, 1.4], "RPBE": [0.3, 1.57, -3.2, -0.5, 1.3], "bonds_at_the_saddle": "C–H 1.68 Å", "log10_prefactor": 13.2}]}, "the_precursor_alone": {"about": "One dose and purge of the precursor on the clean face at 400 °C, in rev-vdW-DF2's simulation.", "gases_given_off_less_taken_up_per_nm2": {"Hf(CH3)2Cp2(g)": -1.4, "H2(g)": 1.0, "C2H4(g)": 0.21, "C2H2(g)": 0.0052}, "left_on_each_nm2": {"Hf(cyclo[CCHCHCHCH])(CH3)2(Cp)*": 1.2, "Hf(cyclo[CCHCHCHCH])(Cp)*": 0.14, "cyclo[CCHCHCHCH]*": 0.11, "Hf(cyclo[CCHCHCHCH])*": 0.08}, "one_of_its_routes": "Hf(CH3)2Cp2(g) → Hf(cyclo[CCHCHCHCH])(CH3)2(Cp)* + 1/2 H2(g)", "steps": [{"step": "Hf(CH3)2Cp2(g) → Hf(CH3)2Cp2*", "values": "as above"}, {"step": "Hf(CH3)2Cp2* → Hf(cyclo[CCHCHCHCH])(CH3)2(Cp)* + H*", "values": "as above"}, {"step": "2 H* → H2*", "times": "1/2", "values": "as above"}, {"step": "H2* → H2(g)", "times": "1/2", "values": "as above"}]}, "by_thermodynamics": {"about": "Each reactant's most favourable overall reaction by itself or with the film, whatever its rate, among the calculated solids and this network's gases, by rev-vdW-DF2's free energy at 300 °C.", "Hf(CH3)2Cp2": {"reaction": "Hf(CH3)2Cp2(g) → HfC(s) + 7 C(s) + 4 CH4(g)", "electronic energy, and free energy at 200, 300 and 400 °C with each gas at 1 bar, in eV": {"rev-vdW-DF2": [-5.09, -6.79, -7.11, -7.41], "r²SCAN+rVV10": [-5.17, -6.86, -7.19, -7.49], "optB88-vdW": [-5.1, -6.8, -7.12, -7.43], "RPBE": [-4.22, -5.92, -6.24, -6.54]}, "agreement": "The functionals agree on the sign at 300 °C, where they differ by up to 0.95 eV, or 14% of its mean size."}, "NH3": {"reaction": "3 HfN(s) + NH3(g) → Hf3N4(s) + 3/2 H2(g)", "electronic energy, and free energy at 200, 300 and 400 °C with each gas at 1 bar, in eV": {"rev-vdW-DF2": [-0.07, -0.45, -0.47, -0.5], "r²SCAN+rVV10": [-0.35, -0.73, -0.75, -0.77], "optB88-vdW": [-0.27, -0.65, -0.67, -0.69], "RPBE": [0.44, 0.06, 0.04, 0.02]}, "agreement": "The functionals disagree on the sign at 300 °C, where they differ by up to 0.79 eV, or 164% of its mean size."}, "H2": "none"}, "decomposition_in_the_gas": {"method": "Single points in Gaussian bases in our DFT code, on PBE0-D3(BJ) structures, for the single steps that a search with the learned potential OrbMol-v2 found likeliest. Saddles have transition-state theory's rates, and bonds that break without one a ceiling, from rejoining at every collision. The rates are for 10 Pa of the vapour in 100 Pa of N2, and are forward ones alone, so less is lost where the products rejoin. Surfaces, chains and routes of several steps aren't counted, and can be far faster. Against 5 measured rates of silanes' and aluminium alkyls' eliminations at high pressure, the rates were off by a mean factor of 18.1 in ωB97M-V, 19.8 in PBE0-D3(BJ) and 86.0 in r²SCAN-D4. As free-energy barriers, in ωB97M-V, 8 differences between them of over 0.2 eV (0.68 on average) were 29% off, and 100% had the right sign. So ωB97M-V missed our pass mark (tenfold, with differences under 50% off and 85% right in sign). No transition metal's rate was checked, nor the slowing at low pressure. These rates aren't in the simulation.", "Hf(CH3)2Cp2": {"fastest_at_400_°C": "Hf(CH3)2Cp2 → Hf(CH2)Cp2 + CH4", "doubts": ["Some of these results are doubtful; see the notes after them."], "log10 of the calculated channels' forward rate per second at 200, 300 and 400 °C": {"ωB97M-V": [-8.7, -5.0, -2.4], "PBE0-D3(BJ)": [-6.5, -3.2, -0.9], "r²SCAN-D4": [-5.9, -2.7, -0.5], "ωB97M(2)": [-7.1, -3.7, -1.3]}, "notes_on_the_results": {"doubts": ["The total lacks Hf(CH3)2Cp2 → HfCp2 + C2H6, which has no rate but may be faster."]}}, "NH3": {"fastest_at_400_°C": "NH3 → NH2 + H", "log10 of a ceiling on the calculated channels' forward rate per second at 200, 300 and 400 °C": {"ωB97M-V": [-38.2, -29.6, -23.6], "PBE0-D3(BJ)": [-36.8, -28.6, -22.7], "r²SCAN-D4": [-36.3, -28.1, -22.3], "ωB97M(2)": [-38.4, -29.8, -23.8], "CCSD(T)": [-37.9, -29.4, -23.5]}}, "H2": {"fastest_at_400_°C": "H2 → 2 H", "log10 of a ceiling on the calculated channels' forward rate per second at 200, 300 and 400 °C": {"ωB97M-V": [-39.8, -31.6, -25.8], "PBE0-D3(BJ)": [-38.0, -30.1, -24.5], "r²SCAN-D4": [-39.4, -31.3, -25.6], "ωB97M(2)": [-39.8, -31.6, -25.8], "CCSD(T)": [-40.2, -31.9, -26.1]}}}}, "simulated_growth": {"about": "Simulated every 25 °C. Growth is the metal's atoms a nm² in the last cycle, and counts from 0.15. It's unlimited, as in chemical vapour deposition, if it's over 30 or if a dose of the precursor by itself still deposits over a quarter as much after 200 to 1,900 s of it, on the shared steps, which lack any traps or routes that this cycle's add. That deposit may then still be changing, by tenfold or more. What one reactant deposits otherwise is named at about that share, and etching is a net loss of the metal. Such rates assume an endless supply of gas. Self-limited growth needn't be saturated, since the cycle may clear the residues that stop a reactant by itself. A window is where growth is self-limited, the metal's share of the deposit is within 9 at.% of the film's, the precursor doesn't go on depositing with its residues, and no foreign solid is named. One is named only if it's favoured at the end of every dose (in unlimited growth, of the precursor's), among the elements and the incomplete set of compounds, nearly all binary, that were calculated. The face also has to hold over one atom a nm² of each of its foreign elements, even if only in whole ligands, so a solid may be favoured within a window too. Of several, the one that gains most for each of its atoms is named, though another may be more stable. Here a deposit with over 7 N for 6 Hf is off the film's composition too, since Hf3N4 would otherwise count as HfN. Wherever growth passed those tests as self-limited, up to five cycles were also run with the precursor's dose 100 times as long, and likewise with that of any co-reactant with Al or Zn. The precursor's part of a deposit is its metal, and that co-reactant's is all the rest. Unless that part was then under 4.5 atoms a nm², or under 7.5 times the usual growth, whole runs followed with the dose 10 and 100 times as long, and one that swings gives its mean. A rise from one length to the next is steep if each usual dose's length adds over 0.15 atoms a nm², and over a quarter of the usual growth. Growth doesn't count as self-limited where that part passes 45 atoms a nm² (80 for the precursor on a metal, with a co-reactant of Si or B, or with one of Al or Zn where the precursor alone deposits under 0.15) with or after a steep rise, even if it then levels off. Where the hundredfold dose gave under 45, but over 13.5 and over 22.5 times the usual growth, a dose 1,000 times as long was run too, which counts only if its own rise is steep. All those runs start from the clean face, which a longer dose can poison sooner, so a rise can be missed. The amounts are given up to 400 °C, and not for the further runs. All four functionals put every checked deposition from a halide, a carbonyl or RuO4 too far uphill, by about half of its enthalpy's mean size, so a lack of growth, or etching, may be false even where they agree.", "doubt": "On a nitride the model has only some of the states through which a real cycle may run, and the metal has to lose its halogens and organic ligands before it joins the film. That can decide the outcome, so a lack of growth may be false. Any metal from the precursor by itself grows at this compound face's rates, though it would soon cover the face, so such growth may be false. The precursor's carbon has no sink in the model's main runs, so any that stays shuts the face, and limits the growth by assumption. A lack of deposition by the precursor alone, or a window's upper end, is therefore no sign that it's stable. In the other limit, if its carbon can also become graphite with no barrier, which may be too easy, the precursor alone first goes on depositing at 550 °C in rev-vdW-DF2. Only bare C atoms and chains become graphite, so any other fragments can jam the face, and delay that by over 100 K.", "rev-vdW-DF2": {"outcomes": {"50 to 100 °C": "no growth of HfN", "125 to 500 °C": "no growth of HfN, with solid C favoured", "525 to 575 °C": "self-limited growth, with solid C favoured; a dose converts or removes nearly all of the main solid within reach, so the amounts may depend on that assumed depth", "600 °C": "self-limited growth; a dose converts or removes nearly all of the main solid within reach, so the amounts may depend on that assumed depth", "625 °C": "self-limited growth; a dose converts or removes nearly all of the main solid within reach, so the amounts may depend on that assumed depth; the precursor by itself deposits more if its residues can form HfC", "650 °C": "unlimited growth, with solid HfC favoured; a dose converts or removes nearly all of the main solid within reach, so the amounts may depend on that assumed depth; the precursor by itself deposits more if its residues can form HfC"}, "°C": [100, 150, 200, 250, 300, 350, 400], "Hf in a cycle": [0, 0, 0, 0, 0, 0, 0], "N in a cycle": [0.011, 0, 0, 0, 0, 0, 0], "Hf from the precursor alone, with no sink for its carbon": [0, 0, 0, 0, 0, 0, 0], "Hf from the precursor alone, if its residues can form solids, and its carbon graphite, with no barrier": [0, 0, 0, 0, 0, 0, 0], "C left in broken ligands by its first dose": [7.1, 7.0, 7.0, 6.9, 6.9, 7.1, 7.7], "at_400_°C_where_the_cycles_give_no_growth": {"left_on_each_nm2": {"Hf(cyclo[CCHCHCHCH])(CH3)2(Cp)*": 1.4}, "most_limiting_step": "Hf(cyclo[CCHCHCHCH])(CH3)2(Cp)* → Hf(CH3)2(Cp)* + cyclo[CCHCHCHCH]*, in the dose and purge of NH3. Its barrier on the bare face is 2.39 eV. Made ten times faster both ways, it raises the growth a few cycles later from 0.00079 to 0.0062, the most of 48 tried that pile up no residue. Over the last 20 of 200 more cycles the mean growth is 0.0065 with that haste, and 0.00079 without."}}, "r²SCAN+rVV10": {"outcomes": {"50 to 150 °C": "no growth of HfN", "175 to 325 °C": "no growth of HfN, with solid C favoured", "350 to 400 °C": "no growth of HfN", "425 to 550 °C": "no growth of HfN, with solid C favoured", "575 to 625 °C": "self-limited growth, with solid C favoured; a dose converts or removes nearly all of the main solid within reach, so the amounts may depend on that assumed depth", "650 °C": "self-limited growth; a dose converts or removes nearly all of the main solid within reach, so the amounts may depend on that assumed depth"}, "°C": [100, 150, 200, 250, 300, 350, 400], "Hf in a cycle": [0, 0, 0, 0, 0, 0, 0], "N in a cycle": [0, 0, 0, 0, 0, 0, 0], "Hf from the precursor alone, with no sink for its carbon": [0, 0, 0, 0, 0, 0, 0], "Hf from the precursor alone, if its residues can form solids, and its carbon graphite, with no barrier": [0, 0, 0, 0, 0, 0, 0], "C left in broken ligands by its first dose": [7.1, 7.1, 7.1, 7.1, 7.1, 7.3, 7.5], "at_400_°C_where_the_cycles_give_no_growth": {"left_on_each_nm2": {"Hf(cyclo[CCHCHCHCH])(CH3)2(Cp)*": 1.4}, "most_limiting_step": "Hf(CH3)2Cp2* → Hf(CH3)Cp2* + CH3*, in the dose and purge of Hf(CH3)2Cp2. Its barrier on the bare face is 0.60 eV. Made ten times faster both ways, it raises the growth a few cycles later from 0.00019 to 0.0015, the most of 50 tried that pile up no residue. Over the last 20 of 200 more cycles the mean growth is 0.0018 with that haste, and 0.00019 without."}}, "optB88-vdW": {"outcomes": {"50 to 125 °C": "no growth of HfN", "150 to 475 °C": "no growth of HfN, with solid C favoured", "500 to 575 °C": "self-limited growth, with solid C favoured; a dose converts or removes nearly all of the main solid within reach, so the amounts may depend on that assumed depth", "600 to 650 °C": "self-limited growth; a dose converts or removes nearly all of the main solid within reach, so the amounts may depend on that assumed depth"}, "°C": [100, 150, 200, 250, 300, 350, 400], "Hf in a cycle": [0, 0, 0, 0, 0, 0, 0], "N in a cycle": [0.0089, 0, 0, 0, 0, 0, 0], "Hf from the precursor alone, with no sink for its carbon": [0, 0, 0, 0, 0, 0, 0], "Hf from the precursor alone, if its residues can form solids, and its carbon graphite, with no barrier": [0, 0, 0, 0, 0, 0, 0.0071], "C left in broken ligands by its first dose": [7.0, 6.9, 6.8, 6.7, 6.8, 7.6, 8.1], "at_400_°C_where_the_cycles_give_no_growth": {"left_on_each_nm2": {"Hf(cyclo[CCHCHCHCH])(CH3)2(Cp)*": 1.3, "cyclo[CCHCHCHCH]*": 0.2}, "most_limiting_step": "Hf(cyclo[CCHCHCHCH])(CH3)2(Cp)* → Hf(CH3)2(Cp)* + cyclo[CCHCHCHCH]*, in the dose and purge of NH3. Its barrier on the bare face is 2.37 eV. Made ten times faster both ways, it raises the growth a few cycles later from 0.0019 to 0.009, the most of 2 tried that pile up no residue. Over the last 20 of 200 more cycles the mean growth is 0.0078 with that haste, and 0.0015 without."}}, "RPBE": {"outcomes": {"50 to 125 °C": "no growth of HfN", "150 °C": "no growth of HfN; a dose converts or removes nearly all of the main solid within reach, so the amounts may depend on that assumed depth", "175 to 425 °C": "no growth of HfN", "450 to 650 °C": "no growth of HfN; a dose converts or removes nearly all of the main solid within reach, so the amounts may depend on that assumed depth"}, "°C": [100, 150, 200, 250, 300, 350, 400], "Hf in a cycle": [0, 0, 0, 0, 0, 0, 0], "N in a cycle": [0, 0.019, 0, 0, 0, 0, 0], "Hf from the precursor alone, with no sink for its carbon": [0, 0, 0, 0, 0, 0, 0], "Hf from the precursor alone, if its residues can form solids, and its carbon graphite, with no barrier": [0, 0, 0, 0, 0, 0, 0], "C left in broken ligands by its first dose": [0, 0, 0, 0, 0, 0, 0], "at_400_°C_where_the_cycles_give_no_growth": {"left_on_each_nm2": {}}}, "rev-vdW-DF2, if every adsorbate crowds every other": {"50 to 200 °C": "no growth of HfN", "225 to 350 °C": "no growth of HfN, with solid C favoured", "375 to 400 °C": "self-limited growth, off the film's composition, with solid C favoured", "425 to 475 °C": "self-limited growth, off the film's composition", "500 to 525 °C": "self-limited growth, off the film's composition, with solid C favoured", "550 to 575 °C": "self-limited growth, with solid C favoured; a dose converts or removes nearly all of the main solid within reach, so the amounts may depend on that assumed depth", "600 °C": "self-limited growth; a dose converts or removes nearly all of the main solid within reach, so the amounts may depend on that assumed depth; the precursor by itself deposits more if its residues can form HfC", "625 to 650 °C": "unlimited growth, with solid HfC favoured; a dose converts or removes nearly all of the main solid within reach, so the amounts may depend on that assumed depth; the precursor by itself deposits more if its residues can form HfC"}}, "one_simulated_cycle": {"about": "Cycle 13 of rev-vdW-DF2's simulation at 525 °C, on each nm². Only the largest amounts are given.", "doses": [{"dose": "Hf(CH3)2Cp2", "gases_given_off_less_taken_up": {"H2(g)": 0.55, "Hf(CH3)2Cp2(g)": -0.35, "C2H2(g)": 0.089, "C2H4(g)": 0.012}, "left_after_its_purge": {"Hf(cyclo[CCHCHCHCH])(CH3)2(Cp)*": 1.1, "cyclo[CCHCHCHCH]*": 0.46, "C2*": 0.12}, "change_in_solids": {"HfN(s)": 0.55, "Hf3N4(s)": -0.14}}, {"dose": "NH3", "gases_given_off_less_taken_up": {"H2(g)": 7400, "NH3(g)": -5000, "N2(g)": 2500, "CpH(g)": 0.44, "C2H4(g)": 0.086, "CH4(g)": 0.077, "C2H2(g)": 0.075}, "left_after_its_purge": {"Hf(cyclo[CCHCHCHCH])(CH3)2(Cp)*": 0.96, "cyclo[CCHCHCHCH]*": 0.19, "C2*": 0.06}, "change_in_solids": {"HfN(s)": -4.4, "Hf3N4(s)": 1.5}}, {"dose": "H2", "gases_given_off_less_taken_up": {"H2(g)": -2.0, "NH3(g)": 1.2, "CpH(g)": 0.15, "CH4(g)": 0.084, "C2H2(g)": 0.068, "CH3(g)": 0.064, "C2H4(g)": 0.025}, "left_after_its_purge": {"Hf(cyclo[CCHCHCHCH])(CH3)2(Cp)*": 0.87, "cyclo[CCHCHCHCH]*": 0.19, "C2*": 0.07}, "change_in_solids": {"HfN(s)": 4.1, "Hf3N4(s)": -1.3}}]}, "simulated_window_up_to_400_°C": {"rev-vdW-DF2": "none", "r²SCAN+rVV10": "none", "optB88-vdW": "none", "RPBE": "none", "agreement": "No functional has one.", "rev-vdW-DF2, if every adsorbate crowds every other": "none"}}